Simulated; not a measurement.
{"formula": "SrAg2InGe", "space_group": "Imm2", "property": "orbital make-up of the electronic states", "method": {"name": "r²SCAN, with Löwdin's projections of the states", "program": "our DFT code", "known_error": "In our tests on 61 crystals, our DFT code and VASP agreed within 0.05 eV on a centre and 1 point on a share nine times in ten, but another choice of orbitals often changes a share by 10 to 60% of itself, and typically moves a centre by 0.1 eV, or by 0.3 for an early metal's d and 0.7 for a metal's p."}, "notes": ["Our DFT code projects the states on free atoms' orbitals, made orthogonal by Löwdin's method, and our own script averages over energy, so counts and shares are approximate.", "A shell's centre is the mean energy of the middle 80% of its filled states, over all its element's atoms, and its marks are the means around their 10% and 90% points. Its count includes its share of the bonds, so a formally empty shell has one too.", "Energies are from the Fermi level, and states are counted down to −12 eV, or −17 for In 5s, In 5p, Ge 4s and Ge 4p. A shell may have gaps between its marks, so its centre is a mean and needn't be a level. Weight in a distant band can pull a mark far out, and the centre too.", "Densities of states are of both spins, and are converged to about 5%, except beside narrow peaks and in dips. Those at the Fermi level are averaged over about 0.1 eV, so beside a steep edge they take in its tail.", "The rest of the states lies in shells that aren't named, such as most elements' outer s, or in no orbital, as between the atoms. Most metals' empty p shells aren't projected on, so their neighbours' counts and shares take in part of that weight.", "The empty d shell of Sr is projected on for the shares, and not for the counts.", "The d shell of Sr is wide enough to take in part of the neighbours' states, so its weight at the Fermi level can be too high.", "These states are calculated without spin–orbit coupling, which would split In 5p."], "structure": {"cell": {"a": 4.342, "b": 4.557, "c": 11.819}, "sites": [["Sr", "2a", 0, 0, 0], ["Ag", "2a", 0, 0, 0.3858], ["Ag", "2b", 0, 0.5, 0.7259], ["In", "2b", 0, 0.5, 0.2476], ["Ge", "2a", 0, 0, 0.6033]], "relaxed_in": "r²SCAN", "starting_structure": "a calculated one from the Alexandria database"}, "values": {"filled_shells": {"Ag 4d": {"electrons_per_atom": 9.8, "centre_eV": -5.01, "lower_mark_eV": -5.7, "upper_mark_eV": -4.0}, "In 5s": {"electrons_per_atom": 1.3, "centre_eV": -5.53, "lower_mark_eV": -9.1, "upper_mark_eV": -1.4}, "In 5p": {"electrons_per_atom": 2.4, "centre_eV": -2.85, "lower_mark_eV": -7.3, "upper_mark_eV": -0.6}, "Ge 4s": {"electrons_per_atom": 1.5, "centre_eV": -8.46, "lower_mark_eV": -9.8, "upper_mark_eV": -3.1}, "Ge 4p": {"electrons_per_atom": 3.5, "centre_eV": -2.49, "lower_mark_eV": -5.8, "upper_mark_eV": -0.5}}, "states_at_the_fermi_level_per_eV_per_atom": 0.38, "mean_states_per_eV_per_atom_in_ranges_from_the_fermi_level": {"−1.5 to 0 eV": 0.41, "−0.3 to 0 eV": 0.36, "0 to 0.3 eV": 0.34, "0 to 1.5 eV": 0.27}, "shares_at_the_fermi_level_percent": {"Sr 4d": 27, "Ge 4p": 23, "In 5p": 16, "Ag 4d": 5, "In 5s": 4, "Ge 4s": 2, "the rest": 24}, "states_at_the_fermi_level_per_eV_per_atom_of_its_element": {"Sr 4d": 0.52, "Ag 4d": 0.046, "In 5s": 0.068, "In 5p": 0.31, "Ge 4s": 0.033, "Ge 4p": 0.44}}, "ground_state": {"method": "r²SCAN", "program": "our DFT code", "energy_above_hull_meV_per_atom": 21, "magnetic_order": "none"}, "notes_on_the_results": {"notes": ["Within 1.5 eV of the Fermi level the density of states, per eV and atom and averaged over about 0.1 eV, is highest (0.45) at the lower end of that range. Within 1.5 eV of the Fermi level it is lowest (0.20) at the upper end of that range."]}, "run_times": {"this_property": ["Our DFT code, r²SCAN single point with density of states, 2 runs (5 atoms, 9×9×9 k-mesh, 16×16×16 k-mesh for the density of states): 36 to 45 s each on 16 vCPUs (AMD EPYC).", "Of these, the runs added for the analysis of the shells (methods run: r²SCAN) used 12 vCPU-minutes.", "Of these, the runs added for the analysis of the Fermi level (methods run: r²SCAN) used 9.6 vCPU-minutes.", "A calculation may also rest on runs that weren't added for it."]}}